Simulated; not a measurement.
{"material": "amorphous Hf₀.₈Y₀.₂O₁.₉ on SiGe", "family": "amorphous insulators on silicon, germanium and other cubic channels", "design": {"channel": "SiGe", "host": "Hf", "guest": "Y", "share": 0.2, "nitrogen": 0}, "what": "one cell of amorphous Hf₀.₈Y₀.₂O₁.₉", "formula": "Hf24Y6O57", "method": "Quenched from the melt with the learned potential PET-MAD, which also gave the vibrations, and relaxed with its cell in r²SCAN (our DFT code). The gap with vibrations is from one snapshot, so its difference from the gap at rest is noisy. A gap is at Γ. It passes over one filled level for every 20 anions, and up to as many empty ones that are spread over fewer than ten atoms. The optical permittivity is from r²SCAN in VASP.", "check_against_measurements": {"summary": "This method failed its check, against internal photoemission from one group on 12 channels and photoemission from seven groups on silicon. Between channels, a change in the insulator's conduction edge over the channel's valence edge was 0.68 eV off (root mean square), where 0.5 was allowed and predicting no change gives 0.70. A change of insulator was 0.69 eV off for electrons, against 0.64, and 0.87 for holes, against 0.92. Without silica, both were about twice as far off as predicting no change. Against internal photoemission, the conduction edges of insulators other than silica lay 0.5 eV too low on silicon, on average, and 0.5 eV too high on germanium. Barriers for holes were 0.7 eV too high on average, and Al₂O₃'s and HfO₂'s on silicon 0.9 to 2.3 eV too high. Nine of the alloy channels weren't compared, SiGe among them. The channel's gap, which the barrier for electrons subtracts, is unchecked, as are the density, the permittivity and the bonds.", "properties": {}}, "caveats": ["By our own rule, a cell is partly crystallised if its cations' strongest Bragg peak is over half a perfect crystal's. Glassy ones have 0.15 to 0.4 of it, and some lie between.", "The hybrid's gaps of these glasses can miss those of real films by about 2 eV either way. Silica's is 9.9 eV against a measured 8.9 (Afanas'ev and Stesmans, 2000)."], "quench_ps": 13.8, "partly_crystallised": true, "density_g_cm3": 8.553, "optical_permittivity_zz": 4.242, "gap_ev": {"r2scan": 4.53, "hse06": 5.632, "dielectric_dependent_pbe0": 6.262, "dielectric_dependent_pbe0_with_vibrations": 6.224}, "cations": {"Hf": {"anions_around": 6.375, "median_bond_angstrom": 2.108}, "Y": {"anions_around": 8.0, "median_bond_angstrom": 2.358}}, "largest_force_left_ev_angstrom": 0.027, "structure_from_learned_potential": {"lattice_angstrom": [[10.371, 0.0, 0.0], [0.0, 10.371, 0.0], [0.0, 0.0, 10.371]], "sites_fractional": [["O", 0.551, 0.7685, 0.3742], ["Hf", 0.3462, 0.0638, 0.8151], ["O", 0.8476, 0.8631, 0.7937], ["O", 0.0303, 0.467, 0.3302], ["Hf", 0.5396, 0.2495, 0.6402], ["O", 0.9169, 0.3332, 0.1293], ["O", 0.9398, 0.8298, 0.0236], ["O", 0.9511, 0.1043, 0.8354], ["Hf", 0.2702, 0.0773, 0.1433], ["O", 0.4654, 0.226, 0.834], ["Hf", 0.2752, 0.7435, 0.7038], ["Hf", 0.7748, 0.7557, 0.9711], ["O", 0.4335, 0.0396, 0.0009], ["O", 0.6267, 0.084, 0.1673], ["Y", 0.0668, 0.917, 0.8457], ["Hf", 0.8151, 0.7078, 0.666], ["O", 0.9278, 0.5771, 0.7664], ["Hf", 0.5181, 0.8798, 0.5459], ["O", 0.2106, 0.6717, 0.2236], ["O", 0.9789, 0.0724, 0.5453], ["O", 0.4722, 0.5249, 0.2222], ["O", 0.1079, 0.8405, 0.6422], ["Hf", 0.5333, 0.2401, 0.0165], ["O", 0.7298, 0.8599, 0.5556], ["O", 0.8948, 0.3383, 0.6425], ["Y", 0.7708, 0.4284, 0.4991], ["Hf", 0.1583, 0.9796, 0.5075], ["O", 0.3394, 0.6033, 0.8642], ["O", 0.1831, 0.082, 0.3299], ["O", 0.7321, 0.1998, 0.9555], ["O", 0.1554, 0.2457, 0.1432], ["Hf", 0.2754, 0.407, 0.5612], ["Hf", 0.5362, 0.9114, 0.1187], ["O", 0.3845, 0.2444, 0.513], ["Hf", 0.7859, 0.1871, 0.1723], ["O", 0.5742, 0.4435, 0.9603], ["O", 0.1138, 0.5446, 0.0273], ["Hf", 0.7881, 0.044, 0.483], ["O", 0.4327, 0.4304, 0.6657], ["O", 0.1951, 0.0807, 0.6867], ["O", 0.1871, 0.1032, 0.9454], ["O", 0.169, 0.8971, 0.0957], ["O", 0.5937, 0.0335, 0.4445], ["Hf", 0.0434, 0.2309, 0.6805], ["O", 0.1772, 0.5813, 0.6388], ["O", 0.0002, 0.352, 0.8777], ["O", 0.4754, 0.0268, 0.6748], ["O", 0.6543, 0.3998, 0.7095], ["Y", 0.1005, 0.6519, 0.4238], ["O", 0.716, 0.1183, 0.6661], ["Hf", 0.5155, 0.5543, 0.7836], ["Hf", 0.1064, 0.5194, 0.8222], ["O", 0.399, 0.2361, 0.1509], ["O", 0.933, 0.7023, 0.244], ["O", 0.8267, 0.919, 0.3263], ["O", 0.6255, 0.291, 0.4707], ["O", 0.6693, 0.7427, 0.139], ["O", 0.8145, 0.5597, 0.0322], ["Hf", 0.765, 0.0446, 0.832], ["Hf", 0.9719, 0.5282, 0.158], ["O", 0.6637, 0.9212, 0.955], ["O", 0.3235, 0.8538, 0.52], ["Y", 0.0507, 0.2517, 0.3261], ["Hf", 0.2394, 0.7159, 0.0314], ["Hf", 0.7574, 0.7269, 0.3731], ["Hf", 0.0344, 0.2112, 0.0035], ["O", 0.1897, 0.3564, 0.7377], ["Hf", 0.3916, 0.6683, 0.3012], ["O", 0.0872, 0.8568, 0.3749], ["O", 0.3065, 0.5553, 0.433], ["O", 0.1254, 0.2925, 0.5119], ["Y", 0.495, 0.1866, 0.3358], ["O", 0.6877, 0.6144, 0.5506], ["Y", 0.7979, 0.4203, 0.8508], ["O", 0.6452, 0.3265, 0.1739], ["O", 0.752, 0.5387, 0.3019], ["O", 0.4098, 0.987, 0.2479], ["O", 0.1284, 0.7158, 0.8597], ["Hf", 0.6403, 0.5193, 0.1418], ["Hf", 0.9935, 0.888, 0.2067], ["O", 0.6909, 0.6487, 0.8219], ["O", 0.4147, 0.7569, 0.1034], ["O", 0.4741, 0.7247, 0.6781], ["O", 0.8383, 0.1957, 0.3566], ["O", 0.9077, 0.6743, 0.4981], ["O", 0.2971, 0.8786, 0.8449], ["O", 0.9438, 0.0754, 0.1241]]}, "structure_after_r2scan": {"lattice_angstrom": [[10.726, 0.026, 0.179], [0.026, 10.206, 0.028], [0.179, 0.028, 10.164]], "sites_fractional": [["O", 0.5542, 0.7787, 0.3661], ["Hf", 0.342, 0.0686, 0.8132], ["O", 0.8534, 0.863, 0.7848], ["O", 0.0084, 0.4614, 0.3388], ["Hf", 0.5403, 0.2498, 0.6385], ["O", 0.9098, 0.3275, 0.1287], ["O", 0.9371, 0.8393, 0.0178], ["O", 0.957, 0.1023, 0.8384], ["Hf", 0.2728, 0.0815, 0.145], ["O", 0.4624, 0.2293, 0.8359], ["Hf", 0.2824, 0.7376, 0.7027], ["Hf", 0.7811, 0.755, 0.9685], ["O", 0.4325, 0.0334, 0.997], ["O", 0.6218, 0.0853, 0.1616], ["Y", 0.0735, 0.9133, 0.8464], ["Hf", 0.8103, 0.7091, 0.6608], ["O", 0.9237, 0.5837, 0.7681], ["Hf", 0.5187, 0.8855, 0.5406], ["O", 0.2177, 0.6601, 0.2307], ["O", 0.9818, 0.0757, 0.5356], ["O", 0.4814, 0.5305, 0.2431], ["O", 0.1159, 0.8318, 0.6422], ["Hf", 0.5356, 0.238, 0.0147], ["O", 0.72, 0.8605, 0.5562], ["O", 0.8974, 0.3368, 0.638], ["Y", 0.7746, 0.4213, 0.4894], ["Hf", 0.16, 0.972, 0.5056], ["O", 0.3542, 0.6109, 0.8719], ["O", 0.1781, 0.0746, 0.3261], ["O", 0.733, 0.2027, 0.9534], ["O", 0.1517, 0.2491, 0.1493], ["Hf", 0.28, 0.403, 0.5699], ["Hf", 0.5345, 0.9103, 0.1189], ["O", 0.3866, 0.2412, 0.5167], ["Hf", 0.7822, 0.1827, 0.173], ["O", 0.5743, 0.4447, 0.9626], ["O", 0.1014, 0.5405, 0.0334], ["Hf", 0.7888, 0.0431, 0.4852], ["O", 0.4341, 0.4318, 0.6691], ["O", 0.191, 0.0781, 0.6844], ["O", 0.1894, 0.1041, 0.9491], ["O", 0.1692, 0.8895, 0.0939], ["O", 0.6028, 0.0448, 0.4436], ["Hf", 0.0439, 0.2311, 0.68], ["O", 0.1763, 0.5768, 0.646], ["O", 0.9909, 0.3496, 0.8758], ["O", 0.4723, 0.0341, 0.6696], ["O", 0.6547, 0.3993, 0.7073], ["Y", 0.0975, 0.64, 0.4281], ["O", 0.7172, 0.1182, 0.6694], ["Hf", 0.5203, 0.5564, 0.7824], ["Hf", 0.0916, 0.5203, 0.8246], ["O", 0.3976, 0.2396, 0.1476], ["O", 0.9316, 0.7046, 0.2363], ["O", 0.8294, 0.9222, 0.3248], ["O", 0.6173, 0.3052, 0.466], ["O", 0.6693, 0.7412, 0.1364], ["O", 0.8115, 0.5568, 0.0272], ["Hf", 0.7755, 0.0449, 0.8334], ["Hf", 0.9552, 0.5227, 0.162], ["O", 0.6702, 0.9231, 0.9545], ["O", 0.3287, 0.852, 0.5119], ["Y", 0.0418, 0.2432, 0.3362], ["Hf", 0.2448, 0.7064, 0.0372], ["Hf", 0.7564, 0.7267, 0.3674], ["Hf", 0.038, 0.2132, 0.0079], ["O", 0.1861, 0.3518, 0.7467], ["Hf", 0.39, 0.6767, 0.3123], ["O", 0.086, 0.848, 0.3754], ["O", 0.3056, 0.558, 0.444], ["O", 0.1334, 0.2966, 0.5101], ["Y", 0.4979, 0.1954, 0.333], ["O", 0.6922, 0.6133, 0.5391], ["Y", 0.7946, 0.4164, 0.8469], ["O", 0.6442, 0.325, 0.1762], ["O", 0.7599, 0.5366, 0.2911], ["O", 0.4092, 0.9921, 0.2522], ["O", 0.1389, 0.7103, 0.8653], ["Hf", 0.6362, 0.5212, 0.1419], ["Hf", 0.998, 0.8878, 0.2051], ["O", 0.6892, 0.6517, 0.8204], ["O", 0.4131, 0.7576, 0.1101], ["O", 0.4772, 0.726, 0.6713], ["O", 0.8287, 0.2026, 0.3613], ["O", 0.9062, 0.684, 0.4926], ["O", 0.2964, 0.8812, 0.8359], ["O", 0.946, 0.0777, 0.13]]}, "run_times": ["r²SCAN and HSE06 on the channel's crystal in our DFT code (8 atoms): 40 s on 16 vCPUs (AMD EPYC).", "melt, quench and vibrations of the glass with PET-MAD, 6 runs (87 atoms): 1,227 to 1,283 s each on 4 vCPUs (AMD EPYC).", "r²SCAN relaxation of the glass in our DFT code, 6 runs (87 atoms): 89 to 566 s each on 16 vCPUs (AMD EPYC, Intel Xeon).", "levels of the glass in our DFT code, once with HSE06 and twice with dielectric-dependent PBE0, 6 runs (87 atoms): 328 to 394 s each on 16 vCPUs (AMD EPYC).", "melt and quench of the insulator on the channel with PET-MAD, 10 runs (220 atoms): 454 to 1,234 s each on 16 vCPUs (AMD EPYC, Intel Xeon).", "r²SCAN relaxation of the stack in our DFT code, 10 runs (220 atoms): 200 to 458 s each on 16 vCPUs (AMD EPYC)."]}